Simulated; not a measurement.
{"formula": "Sc3Pd2Al", "space_group": "P4/mmm", "property": "relaxed structure and formation energy", "method": {"name": "r²SCAN", "program": "dft", "known_error": "On alloys and other crystals with few anions or none in our tests, it missed measured formation enthalpies by 0.05 eV per atom and volumes by 1.5% on average. Its competing phases and elements may have used any of our builds. Put on one zero, their energies agreed within 0.13 meV per atom in nine of ten, but about one magnetic run in fifty ended in another state."}, "notes": ["A learned potential took the relaxation's first steps, and DFT finished it. No distortion of lower symmetry was looked for, except any that an order of spins or orbitals brings, so the crystal may be unstable against one.", "The hull is built from a list of measured and predicted phases of these elements, in the same method. Most of those were relaxed by a learned potential and then loosely by DFT, which in a few left the potential's cell as it was.", "In our tests the cohesive energies of 22 transition metals missed by 0.4 eV per atom on average, and a compound carries its elements' errors in proportion.", "The states at the Fermi level are averaged over about 0.1 eV.", "A label such as Sc1 counts that element's sites, in the structure's order.", "The formation energy is relative to hcp Sc (ferromagnetic in r²SCAN, unlike the real metal; the moments lower that metal by about 40 meV per Sc atom), fcc Pd (ferromagnetic in r²SCAN, unlike the real metal; the moments lower that metal by about 10 meV per Pd atom) and fcc Al.", "Our list of phases has no other structure of this formula, so none was compared."], "values": {"formation_energy_eV_per_atom": -0.762, "energy_above_hull_meV_per_atom": 22, "cohesive_energy_eV_per_atom": 4.74, "band_gap_eV": 0.0, "states_at_fermi_level_per_eV_per_atom": 0.68, "unenhanced_sommerfeld_coefficient_mJ_per_K2_per_mol_of_atoms": 1.6, "density_g_per_cm3": 5.63, "volume_Å3_per_atom": 18.41, "magnetic_order": "none", "dimensions_of_bonding": 3, "is_polar": false, "nearest_neighbours_Å": {"Sc–Pd": 2.82, "Sc–Al": 2.94}, "neighbours": {"Sc1": "8 Pd at 2.88 Å and 6 Sc (2 at 3.23 and 4 at 3.32 Å)", "Sc2": "4 Pd at 2.82 Å, 4 Al at 2.94 Å and 6 Sc (1 at 3.23, 4 at 3.32 and 1 at 3.54 Å)", "Pd": "8 Sc (4 at 2.82 and 4 at 2.88 Å), 5 Pd (4 at 3.32 and 1 at 3.34 Å) and 1 Al at 3.33 Å", "Al": "8 Sc at 2.94 Å, 4 Al at 3.32 Å and 2 Pd at 3.33 Å"}, "lowest_mixture_of_other_formulas": [{"formula": "Sc2Pd", "space_group": "Fd-3m", "share_of_atoms": 0.429, "formation_energy_eV_per_atom": -0.662, "structure_is_from": "the Materials Project"}, {"formula": "Sc6Pd5Al7", "space_group": "P6_3/mcm", "share_of_atoms": 0.429, "formation_energy_eV_per_atom": -0.864, "structure_is_by_analogy": true}, {"formula": "ScPd", "space_group": "Pm-3m", "share_of_atoms": 0.143, "formation_energy_eV_per_atom": -0.908, "structure_is_from": "the Materials Project"}], "energy_above_that_mixture_meV_per_atom": 22}, "structure": {"cell": {"a": 3.324, "c": 9.999}, "sites": [["Sc", "1a", 0, 0, 0], ["Sc", "2g", 0, 0, 0.3229], ["Pd", "2h", 0.5, 0.5, 0.1672], ["Al", "1d", 0.5, 0.5, 0.5]], "relaxed_in": "r²SCAN", "before_relaxation": {"source": "a calculated one from the Alexandria database", "space_group": "P4/mmm", "cell": {"a": 3.283, "c": 10.357}, "sites": [["Sc", "1a", 0, 0, 0], ["Sc", "2g", 0, 0, 0.3248], ["Pd", "2h", 0.5, 0.5, 0.1663], ["Al", "1d", 0.5, 0.5, 0.5]]}}, "notes_on_the_results": {"notes": ["The relaxed crystal is itself among the listed phases, one from Alexandria.", "No lower state came from starting with parallel or opposed spins."]}, "run_times": {"relaxation_and_ground_state": ["The learned potential PET-MAD, first guess at the structure, which DFT may not use (6 atoms): 15 s on 4 vCPUs (AMD EPYC).", "r²SCAN single point, 12 runs: from 6 s (6 atoms, 288 k-points, light settings) to 24 s (12 atoms, 144 k-points, spin-polarised, light settings) on 4 vCPUs (AMD EPYC), summing to 2.7 min.", "r²SCAN relaxation (6 atoms, 384 k-points, 4 steps): 12 s on 4 vCPUs (AMD EPYC).", "r²SCAN single point with band energies (6 atoms, 392 k-points, bands at 205 k-points): 19 s on 4 vCPUs (AMD EPYC).", "Together these used 14 vCPU-minutes."]}}